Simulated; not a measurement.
{"formula": "InCrO3", "space_group": "R-3", "property": "lattice thermal conductivity", "of": {"temperature_K": 600}, "method": {"name": "the phonons' Boltzmann equation with three-phonon, four-phonon and isotope scattering but none by spins, and wave-like tunnelling between branches, on forces from r²SCAN+U", "program": "The DFT code, phono3py 4.13 and FourPhonon 1.3, with our own scripts for the force constants", "known_error": "In our test of r²SCAN near 300 K on 44 crystals that are bonded in three dimensions, it lay typically 13% above single crystals' measured values and 50% above polycrystals', and one in ten was off by a factor of 2. None of those was a metal or a magnet, or held hydrogen."}, "notes": ["The crystal is taken as perfectly ordered, and any mixing of its elements on one kind of site, as in a solid solution, would usually lower the conductivity, and greatly if their masses differ widely.", "The conductivity is a mean over directions, for the perfect lattice as it is at 0 K, whether or not that survives to this temperature.", "The force constants were fitted to the forces in 142 randomly displaced supercells, with Born charges found by perturbation theory with PBEsol+U, on the crystal as relaxed in that, with a U of 2.8 eV on Cr.", "The forces are those of the ferromagnetic state that was calculated, at 0 K. Heat that the spins carry is left out, and so is their scattering of phonons. That scattering would lower the lattice's part, above all where the spins are disordered. In our test at 300 K, MnF₂, MnO and MnTe, and NiO and Fe₂O₃ with a U, came out at 0.7 to 1.4 times their measured conductivities, but Cr₂O₃ at 3.4 times.", "The strongest bonds set the cubic forces' share, which says little of a loosely held atom.", "The carriers' medians are weighted by the heat that each mode carries, and that of the free path needn't be the product of the other two. These medians follow whichever modes still carry the heat, so more scattering can raise them.", "Branches are counted from the lowest at each wavevector.", "The phonons' mesh has 1,089 wavevectors, and a listed mode's share of the heat is that of all its equivalent wavevectors together. The modes nearest Γ also stand for the longer waves that the mesh misses, so their shares, and those of the lowest frequencies, depend on the mesh.", "Tunnelling between branches is in the conductivity, and is left out of the shares of the heat and of the medians.", "The heat capacity and the diffusivity too are the vibrations' alone.", "Wavevectors q are in the reciprocal axes of the conventional cell.", "The remaining notes are on the crystal's structure and ground state.", "In our tests on oxides, the gap in r²SCAN with a U missed measured ones by 0.5 eV on average, and was about as often too wide as too narrow.", "r²SCAN+U can choose the wrong magnetic order, or give one to a crystal that really has none."], "caution": "The crystal's structure or ground state is in some doubt; see the notes after the results.", "structure": {"cell": {"a": 5.242, "c": 14.137}, "sites": [["In", "6c", 0, 0, 0.1371], ["Cr", "6c", 0, 0, 0.3445], ["O", "18f", 0.0219, 0.3091, 0.255]], "relaxed_in": "r²SCAN+U (U = 1 eV on Cr)", "starting_structure": "a calculated one from the Alexandria database"}, "values": {"conductivity_W_per_m_K": 6.8, "conductivity_by_axis_W_per_m_K": {"a": 6.6, "b": 6.6, "c": 7.1}, "isotopically_pure_conductivity_W_per_m_K": 6.8, "conductivity_in_100_nm_grains_W_per_m_K": 4.2, "conductivity_by_axis_within_one_100_nm_grain_W_per_m_K": {"a": 4.3, "b": 4.3, "c": 4.2}, "frequency_below_which_heat_is_carried_in_100_nm_grains_cm-1": {"50%": 88, "90%": 251}, "percent_of_heat_by_the_lowest_three_branches_in_100_nm_grains": 73, "lattice_thermal_diffusivity_mm2_per_s": 2.0, "isochoric_heat_capacity_MJ_per_m3_K": 3.42, "heat_carriers": {"median_free_path_nm": 50, "median_speed_km_per_s": 3.5, "median_lifetime_ps": 12, "percent_of_heat_capacity_that_carries_half_the_heat": 0.38}, "frequency_below_which_heat_is_carried_cm-1": {"50%": 69, "90%": 183}, "percent_of_heat_by_frequency_cm-1": {"0 to 50": 31, "50 to 100": 44, "100 to 150": 11, "150 to 200": 6, "200 to 250": 2, "250 to 300": 2, "over 300": 4}, "percent_of_heat_by_branch": {"1": 23, "2": 29, "3": 31, "4": 2, "5": 4, "6": 2, "7 to 30": 9}, "modes_that_carry_the_most_heat": [{"branch": 3, "at": "q = (1/11, 0, 0)", "equivalent_wavevectors": 6, "frequency_cm-1": 48, "speed_km_per_s": 7.0, "lifetime_ps": 36, "percent_of_heat": 9.1}, {"branch": 3, "at": "q = (0, 0, 1/3)", "equivalent_wavevectors": 2, "frequency_cm-1": 52, "speed_km_per_s": 6.5, "lifetime_ps": 60, "percent_of_heat": 5.8}, {"branch": 1, "at": "q = (1/11, 0, 0)", "equivalent_wavevectors": 6, "frequency_cm-1": 24, "speed_km_per_s": 3.6, "lifetime_ps": 62, "percent_of_heat": 4.2}, {"branch": 2, "at": "q = (1/11, 0, 1/3)", "equivalent_wavevectors": 6, "frequency_cm-1": 38, "speed_km_per_s": 3.6, "lifetime_ps": 56, "percent_of_heat": 3.9}, {"branch": 1, "at": "q = (0, 1/11, 1/3)", "equivalent_wavevectors": 6, "frequency_cm-1": 37, "speed_km_per_s": 3.5, "lifetime_ps": 54, "percent_of_heat": 3.5}, {"branch": 3, "at": "q = (1/11, 0, 1/3)", "equivalent_wavevectors": 6, "frequency_cm-1": 71, "speed_km_per_s": 6.6, "lifetime_ps": 15, "percent_of_heat": 3.3}, {"branch": 2, "at": "q = (1/11, 0, 0)", "equivalent_wavevectors": 6, "frequency_cm-1": 25, "speed_km_per_s": 3.7, "lifetime_ps": 34, "percent_of_heat": 2.4}, {"branch": 3, "at": "q = (1/11, 1/11, 0)", "equivalent_wavevectors": 6, "frequency_cm-1": 81, "speed_km_per_s": 6.5, "lifetime_ps": 13, "percent_of_heat": 2.4}], "heat_capacity_weighted_anharmonic_linewidth_percent_of_frequency": 2.6, "cubic_forces_at_classical_thermal_displacements_percent_of_harmonic": 20, "four_phonon_percent_of_heat_carrying_phonons_scattering": 7, "tunnelling_percent_of_conductivity": 5}, "ground_state": {"method": "r²SCAN+U", "program": "dft", "energy_above_hull_meV_per_atom": 42, "magnetic_order": "ferromagnetic", "kind_of_order_is_decided_in_this_method": false}, "notes_on_the_results": {"notes": ["The conductivity would be 7% higher without four-phonon scattering, and unchanged in the relaxation-time approximation.", "Our own correction for the longest sound waves, which phono3py's mesh samples poorly, gives 16% of the conductivity.", "The grains' walls are taken to scatter every phonon. The conductivity in grains includes 0.36 W/(m K) of tunnelling, which was calculated again with the walls' scattering added to the modes' widths. The values by axis within one grain include tunnelling.", "Tunnelling isn't calculated again for the mean values without four-phonon scattering and with one isotope of each element, but is held at 0.36 W/(m K).", "By the fitted force constants, the lowest optical mode at Γ is 145 cm⁻¹, moving the atoms mostly along c, with 96% of its kinetic energy on In; and the lowest mode of the waves that double the cell, at q = (1/2, 0, 1/2), is 103 cm⁻¹, with 75% of its kinetic energy on In and 16% on O. A mode can be low because its atoms are heavy, so these shares needn't show which atom is held most loosely.", "A separate calculation of its harmonic spectrum, by frozen waves, found no imaginary mode at its own wavevectors.", "The remaining notes are on the crystal's structure and ground state.", "The magnetic order is undecided, since the lowest states are too close to rank with confidence.", "The gap depends on the order: in r²SCAN+U and on the same k-points, another state, with opposed spins and no net moment, has a gap that is 0.29 eV wider."]}, "run_times": {"this_property": ["Drawing of randomly displaced supercells: 2 s on 4 vCPUs (AMD EPYC).", "r²SCAN+U single point, 110 runs (spin-polarised): from 7 s (50 atoms, 6 k-points) to 29 s (50 atoms, 9 k-points) on 16 vCPUs, summing to 32 min.", "r²SCAN+U single point, 36 runs (30 atoms, spin-polarised): from 13 s to 24 s (both of those: 12 k-points) on 4 vCPUs (AMD EPYC), summing to 12 min.", "PBEsol+U single point, 2 runs (10 atoms, spin-polarised): 4 s (98 k-points) and 8 s (7×7×7 k-mesh) on 4 vCPUs (AMD EPYC).", "PBEsol+U relaxation (10 atoms, 98 k-points, spin-polarised, 5 steps): 7 s on 4 vCPUs (AMD EPYC).", "PBEsol+U single point with band energies (10 atoms, 7×7×7 k-mesh, bands at 92 k-points, spin-polarised): 8 s on 16 vCPUs (Intel Xeon).", "PBEsol+U single point with band energies, 2 runs (10 atoms, 7×7×7 k-mesh, spin-polarised): 8 s (bands at 15 k-points) and 9 s (bands at 18 k-points) on 4 vCPUs (AMD EPYC).", "PBEsol+U DFPT permittivity and Born charges with their ground state (10 atoms, 5×5×5 k-mesh, further k-points of its own for the field's response, spin-polarised): 22 s on 16 vCPUs (Intel Xeon).", "phono3py and FourPhonon, phonon Boltzmann transport with three-phonon scattering and randomly sampled four-phonon processes, after a fit of force constants to given forces (10 atoms, 1,089 three-phonon q-points): 3.3 min on 16 vCPUs (Intel Xeon).", "Together these used 10 vCPU-hours."]}}